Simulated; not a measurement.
{"formula": "TlInS2", "space_group": "I4/mcm", "property": "electric field gradients and quadrupole couplings", "method": {"name": "r²SCAN+rVV10", "program": "dft", "known_error": "In our tests on 74 crystals, 83 quadrupole couplings of various elements lay typically 10% from the measured ones, and within 25% four times in five, though small ones can be far off."}, "notes": ["The gradients are for atoms at rest. Vzz is the tensor's principal value of largest size. A coupling is the size of eQVzz/h, for the isotope's tabulated quadrupole moment Q (Stone, IAEA, INDC(NDS)-0833, 2021).", "Spin–orbit coupling is left out, which can move the gradients at and beside Tl and In. In our tests it moved some heavy elements' by next to nothing, and Bi's in Bi₂Se₃ by over half.", "We haven't compared a gradient at Tl with measurement, so the known error doesn't cover it.", "The remaining notes are on the crystal's structure and ground state.", "Without spin–orbit coupling, a narrow gap in r²SCAN+rVV10 of a compound of Sb, Te, Hg or Tl can be too wide as well as too narrow.", "With spin–orbit coupling a gap in r²SCAN+rVV10 is usually too narrow, so it needn't be nearer the real one than the gap without."], "structure": {"cell": {"a": 7.794, "c": 6.663}, "sites": [["Tl", "4a", 0, 0, 0.25], ["In", "4b", 0, 0.5, 0.25], ["S", "8h", 0.1685, 0.6685, 0]], "relaxed_in": "r²SCAN+rVV10", "starting_structure": "a calculated one from the Materials Project"}, "values": {"sites": {"Tl": {"Vzz_1e21_V_per_m2": 2.35, "asymmetry": 0.0}, "In": {"Vzz_1e21_V_per_m2": -6.05, "asymmetry": 0.0, "Vzz_axis": "along c", "isotope": "115In", "quadrupole_coupling_size_MHz": 113, "highest_NQR_line_MHz": 18.8}, "S": {"Vzz_1e21_V_per_m2": -7.92, "asymmetry": 0.65, "isotope": "33S", "quadrupole_coupling_size_MHz": 13.3, "highest_NQR_line_MHz": 7.1}}}, "ground_state": {"method": "r²SCAN+rVV10", "program": "dft", "energy_above_hull_meV_per_atom": 30, "magnetic_order": "none"}, "notes_on_the_results": {"notes": ["By Löwdin's projections, In's p orbital along the axis of Vzz holds 0.51 electrons, and the two across it 0.50 each on average. These counts move charge from anions to cations, so they compare only between sites with like neighbours, and to about 0.03 electron. In our tests an imbalance of under 0.2 electron followed the gradient poorly.", "The remaining notes are on the crystal's structure and ground state.", "The crystal lies 30 meV per atom above another structure of this formula, a measured one (COD 7222901) in space group P6_3/mmc."]}, "run_times": {"this_property": ["r²SCAN+rVV10 single point with electric field gradients (8 atoms, 192 k-points): 16 s on 4 vCPUs (AMD EPYC).", "r²SCAN+rVV10 single point (8 atoms, 192 k-points): 17 s on 4 vCPUs (AMD EPYC).", "Together these used 2.2 vCPU-minutes."]}}